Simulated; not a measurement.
{"formula": "CsOs2O6", "space_group": "Fd-3m", "property": "relaxed structure and ground state", "method": {"name": "r²SCAN", "program": "VASP 6.6.1", "in_general": "The crystal is relaxed with density functional theory in VASP, a plane-wave PAW code, using r²SCAN, a meta-GGA functional, with spin. DFT starts from a learned potential's guess (PET-MAD or PET-OMat) where that lies near the starting structure, and from the starting structure too where the guess goes far. A few collinear magnetic orders are tried wherever a moment survives, and the relaxation keeps the starting symmetry unless such an order lowers it. All this is at 0 K, for perfectly ordered crystals, without zero-point energy, spin–orbit coupling, a Hubbard U or long-range dispersion forces. VASP gives the energies, forces and stresses, and our own optimiser moves the atoms and the cell, with the stress corrected for the finite cutoff.", "caveats": ["The ground state's runs didn't search the filling of the open d or f shell, so a state of lower energy, perhaps with a gap, may have been missed."]}, "caution": "Some of these results are doubtful; see the notes after them.", "values": {"volume_Å3_per_atom": 14.57, "density_g_per_cm3": 7.71, "formation_energy_eV_per_atom": -1.369, "cohesive_energy_eV_per_atom": 5.1, "band_gap_eV": 0.0, "magnetic_order": "antiferromagnetic", "net_spin_moment_μB_per_formula_unit": 0.0, "largest_atomic_spin_moment_μB": 0.69}, "structure": {"origin_choice": 2, "cell": {"a": 10.162}, "sites": [["Cs", "8a", 0.125, 0.125, 0.125], ["Os", "16d", 0.5, 0.5, 0.5], ["O", "48f", 0.4353, 0.125, 0.125]], "relaxed_in": "r²SCAN", "starting_structure": "a calculated one from the Materials Project", "before_relaxation": {"space_group": "Fd-3m", "origin_choice": 2, "cell": {"a": 10.191}, "sites": [["Cs", "8a", 0.125, 0.125, 0.125], ["Os", "16d", 0.5, 0.5, 0.5], ["O", "48f", 0.436, 0.125, 0.125]]}}, "notes_on_the_results": {"notes": ["Relaxed CsOs₂O₆: space group Fd-3m, 18 atoms in the primitive cell, 14.57 Å³ per atom, 7.71 g/cm³", "Neighbours: Cs has 18 O (6 at 3.15 and 12 at 3.64 Å). Os has 6 O at 1.91 Å [OsO₆ octahedron]. O has 2 Os at 1.91 Å (140° apart) and 3 Cs (1 at 3.15 and 2 at 3.64 Å). The shortest Os–Os distance is 3.59 Å.", "Formation energy: −1.369 eV per atom, from bcc Cs (space group Im-3m), hcp Os (space group P6_3/mmc) and O₂ molecules.", "Magnetism: antiferromagnetic, with no net moment. Spins are opposed in 2/3 of the Os–Os pairs at 3.59 Å. The spins form (210) layers 1.1 Å apart, two up and two down. The moments within atomic spheres, whose radii are about 0.4 of each atom's shortest bond and so grow with it, are Os ±0.69; O ±0.06 and 0.00 μB.", "This is the lowest state found from seven collinear starts. On the structure relaxed from parallel spins, rougher runs with fewer k-points give the states these energies in meV per Os, by the share of Os–Os pairs that are opposed: this order (2/3 at 3.59 Å and 1/3 at 6.22 Å), −35; 2/3 at 3.59 Å and 2/3 at 6.22 Å, −33; half at 3.59 Å and half at 6.22 Å (0.8 μB on Os), −12.8; 1/3 at 3.59 Å and 2/3 at 6.22 Å, −11.6; no moments, 0. With each relaxed and with the full k-points, this state lies 74 meV per Os below the state without moments. The list leaves out further states, from +73 up.", "This order shifts atoms by up to 0.07 Å, which is averaged out in the structure above.", "Band gap (r²SCAN): none, as the valence and conduction bands overlap, by at least 0.16 eV. The density of states at the Fermi level, averaged over about 0.1 eV, is 0.28 per eV per atom."]}, "run_times": {"this_calculation": ["VASP, r²SCAN single point, 8 runs: from 1.9 min (18 atoms, 4×4×4 k-mesh, light settings) to 19 min (18 atoms, 3×3×3 k-mesh, spin-polarised, light settings) on 4 vCPUs (AMD EPYC), summing to 61 min.", "VASP, r²SCAN single point, 3 runs (36 atoms, spin-polarised): from 6.4 min (32 k-points, light settings) to 32 min (96 k-points) on 16 vCPUs (AMD EPYC), summing to 50 min.", "The learned potential PET-OMat, finite-difference Hessian to precondition DFT's relaxation, 6 runs: from 8 s to 12 s (both of those: 18 atoms) on 4 vCPUs (AMD EPYC), summing to 57 s.", "VASP, r²SCAN relaxation, 6 runs (spin-polarised): from 4.9 min (18 atoms, 5×5×5 k-mesh, 2 steps) to 49 min (36 atoms, 36 k-points, 4 steps) on 16 vCPUs, summing to 2.0 h.", "VASP, r²SCAN single point with band energies (36 atoms, 96 k-points, bands at 130 k-points, spin-polarised): 2.5 h on 16 vCPUs (AMD EPYC).", "Together these used 89 vCPU-hours."]}}